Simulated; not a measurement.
{"formula": "Bi3SbTe6", "space_group": "R-3m", "property": "a dopant's or impurity's charge states, levels and formation energy", "of": {"defect": "interstitial Ni"}, "series": ["Guests between the atoms in Bi3SbTe6 (R-3m)", "Ni between the atoms in different crystals"], "results": {"r²SCAN+rVV10": {"method": {"name": "r²SCAN+rVV10 supercell at one k-point, searched from several starting structures in PBEsol, corrected for its size, and set against HSE06's band edges, with the energies of the states that are stable or nearly so from a larger supercell of 120 atoms at four k-points", "program": "VASP 6.6.1 for the supercells and the alignment of the band edges, and our DFT code for the host's permittivities, gap in HSE06 and competing phases, with our own scripts for the search, the relaxations and the size correction", "known_error": "As it's run here, against 10 measured levels of interstitials (all in Si or Ge), this method was 0.08 eV off on average, or 7% of the gap (18% at worst), where guessing mid-gap is 27% off. Any that it didn't find in the gap (2) count as at its edge. That passed our mark. For impurities of all sorts it missed our pass mark in Ge, since it lacked over a fifth of the levels and it often mistook the change from one guest to another: 29 levels were 24% of the gap off on average, and mostly too high. The tests of the method as it's run here weren't blind: the calculation, and our rules for which values count, were refined after results on those cases had been seen, though nothing was fitted to them. Formation energies were checked only for 8 interstitial 3d metals in Si, and were 0.43 eV (16%) from measured ones on average, and mostly too low.", "formation_energies": "They are VASP's, all raised by 0.02 eV, which is our DFT code's difference from it on single points at a charge of 0, each with its own elements. That is because VASP's PAW files here are lighter."}, "values": {"host_band_gap_in_HSE06_eV": 0.7, "stable_charges": [2, 0], "further_charges_may_be_stable": true, "transition_levels": [{"charges": "+2/0", "above_valence_band_eV": 0.21, "below_conduction_band_eV": 0.49}], "formation_energy_with_fermi_level_at_valence_band_top_eV": {"+2": 0.88, "+1": 1.12, "0": 1.3}, "formation_energy_with_fermi_level_in_mid_gap_eV": 1.3, "growth_for_these_energies": {"favours_the_defect": "most", "chemical_potentials_from_elements_at_0_K_eV": {"Ni": -0.5}, "in_equilibrium_with": ["solid Sb₂Te₃ from the Materials Project", "solid NiSb₂ from the Materials Project", "solid Ni₂SbTe₂ from the Materials Project"]}, "unpaired_electrons": {"+2": 2, "0": 0}, "capture_of_a_carrier": {"check_of_the_relaxation_energy": {"method": "r²SCAN+rVV10 in VASP, on its own structures, corrected for each cell's size", "in_the_first_supercell_at_one_k_point_eV": 0.07, "in_120_atoms_with_four_k_points_eV": 0.08}, "charge_before": 2, "captures": "electron", "zero_phonon_line_eV": 0.46, "relaxation_energy_eV": 0.07, "mean_phonon_energy_meV": null, "huang_rhys_factor": null, "classical_barrier_to_nonradiative_capture_eV": null, "emission_peak_if_radiative_eV": 0.39, "emission_width_at_300_K_eV": 0.14}}, "bader_charges": {"method": "Bader's partition of r²SCAN+rVV10's density in our DFT code, on VASP's structures and spins, in units of e. They are usually much smaller than formal charges.", "by_the_cell's_charge": {"+2": {"guest": 0.44, "nearest_neighbours": [{"element": "Sb", "count": 2, "mean_charge": 0.62, "in_the_perfect_crystal": 0.58}, {"element": "Te", "count": 6, "mean_charge": -0.39, "in_the_perfect_crystal": -0.39}]}, "0": {"guest": -0.06, "nearest_neighbours": [{"element": "Bi", "count": 2, "mean_charge": 0.72, "in_the_perfect_crystal": 0.75}, {"element": "Sb", "count": 1, "mean_charge": 0.55, "in_the_perfect_crystal": 0.58}, {"element": "Te", "count": 3, "mean_charge": -0.48, "in_the_perfect_crystal": -0.53}]}}}, "second_code": {"method": "Our DFT code repeated the stable states in r²SCAN+rVV10 as single points on VASP's structures and spins, with its own PAW files and its own energies of the elements. It then searched each for a lower electronic state, with the spin free and the atoms held. The structures, the band edges, any change in a larger supercell and any hydrogen-like estimate are taken from the first calculation, so those aren't checked.", "levels_above_valence_band": {"(+2/0)": {"VASP_eV": 0.21, "dft_eV": 0.23, "difference_as_percent_of_the_gap": 2.9}}, "formation_energy_from_the_elements_in_mid_gap": {"VASP_eV": 0.78, "dft_eV": 0.8, "difference_as_percent": 2.1}, "search_by_charge": {"+2": "It found no state more than 0.05 eV lower.", "0": "It found no state more than 0.05 eV lower."}}}, "HSE06": {"method": {"name": "HSE06 supercell at one k-point, with the atoms relaxed from where r²SCAN+rVV10 left them after a search in PBEsol, and corrected for its size, with r²SCAN+rVV10's changes of energy in a larger supercell of 120 atoms at four k-points", "program": "Our DFT code, after the semilocal runs in VASP 6.6.1, with our own scripts for the search, the relaxations and the size correction", "known_error": "As it's run here, against 9 measured levels of interstitials (all in Si or Ge), this method was 0.13 eV off on average, or 12% of the gap (28% at worst), where guessing mid-gap is 26% off. Any that it didn't find in the gap (2) count as at its edge. That missed our pass mark, since it lacked over a fifth of the levels. It gave no value for 1 more. For impurities of all sorts it missed our pass mark in Ge, since it lacked over a fifth of the levels and it often mistook the change from one guest to another: 30 levels were 24% of the gap off on average, and mostly too high. The tests of the method as it's run here weren't blind: the calculation, and our rules for which values count, were refined after results on those cases had been seen, though nothing was fitted to them."}, "values": {"host_band_gap_eV": 0.72, "stable_charges": [2, 1, 0], "further_charges_may_be_stable": true, "transition_levels": [{"charges": "+2/+1", "above_valence_band_eV": 0.17, "below_conduction_band_eV": 0.55}, {"charges": "+1/0", "above_valence_band_eV": null, "below_conduction_band_eV": null}], "capture_of_a_carrier": {"check_of_the_relaxation_energy": {"method": "r²SCAN+rVV10 in VASP, on its own structures, corrected for each cell's size", "in_the_first_supercell_at_one_k_point_eV": 0.07, "in_120_atoms_with_four_k_points_eV": 0.08}, "charge_before": 2, "captures": "electron", "zero_phonon_line_eV": 0.55, "relaxation_energy_eV": 0.1, "mean_phonon_energy_meV": null, "huang_rhys_factor": null, "classical_barrier_to_nonradiative_capture_eV": null, "emission_peak_if_radiative_eV": 0.45, "emission_width_at_300_K_eV": 0.17}}}, "DD-RSH-CAM": {"method": {"name": "DD-RSH-CAM supercell at one k-point, with the atoms relaxed from where r²SCAN+rVV10 left them after a search in PBEsol, and also from where the other hybrid did, and corrected for its size, with r²SCAN+rVV10's changes of energy in a larger supercell of 120 atoms at four k-points", "program": "Our DFT code, after the semilocal runs in VASP 6.6.1, with our own scripts for the search, the relaxations and the size correction", "known_error": "As it's run here, against 9 measured levels of interstitials (all in Si or Ge), this method was 0.23 eV off on average, or 20% of the gap (54% at worst), and mostly too high, where guessing mid-gap is 26% off. Any that it didn't find in the gap (2) count as at its edge. That missed our pass mark, since it lacked over a fifth of the levels. It gave no value for 1 more. For impurities of all sorts it missed our pass mark in Ge, since it lacked over a fifth of the levels and it often mistook the change from one guest to another: 30 levels were 23% of the gap off on average, and mostly too high. The tests of the method as it's run here weren't blind: the calculation, and our rules for which values count, were refined after results on those cases had been seen, though nothing was fitted to them."}, "values": {"host_band_gap_eV": 0.56, "stable_charges": null, "transition_levels": [{"charges": "+2/+1", "above_valence_band_eV": null, "below_conduction_band_eV": null}, {"charges": "+1/0", "above_valence_band_eV": null, "below_conduction_band_eV": null}]}}}, "agreement": "The functionals r²SCAN+rVV10 and HSE06 agree that this defect can turn positive (a donor level), but not on its charges: in r²SCAN+rVV10 it is stable at a charge of +2 and 0; in HSE06 at +2, +1 and 0. A level counts here however deep it is, and needn't dope the crystal. Further charges may be stable in each. The defect has no settled list of charges in DD-RSH-CAM. No level has a value in two of them. Levels that aren't settled in HSE06 and DD-RSH-CAM are left out of this comparison, and may differ more. These results aren't independent: the hybrids start from r²SCAN+rVV10's structures and spins, or from each other's, and try no other charge, and r²SCAN+rVV10 takes HSE06's band edges.", "formation_energy_from_the_elements_in_mid_gap": {"about": "The guest comes from its element at 0 K, and any atom that it replaces returns to its own, so no compound limits their chemical potentials. The Fermi level is in the middle of HSE06's gap, and each method has its own lowest charge there. The elements have r²SCAN's structures and magnetic orders in each method, but for weak moments and moves worth under 0.05 eV, and any change that r²SCAN found in a larger supercell is added in each. Unless it's noted otherwise, the r²SCAN and rev-vdW-DF2 values are VASP's, shifted by our DFT code's difference from it on single points in r²SCAN. The HSE06 value comes from the same code and supercells as its levels, with no dispersion forces. The rev-vdW-DF2 value comes from single points in VASP on r²SCAN's structures and spins, at each charge within 0.5 eV of the lowest in r²SCAN. HSE06's and rev-vdW-DF2's formation energies haven't been checked against measurements.", "r²SCAN+rVV10": {"program": "VASP, shifted towards our DFT code", "charge": 0, "energy_eV": 0.8}, "HSE06": {"no_value": "It isn't settled in this method."}, "rev-vdW-DF2": {"program": "VASP, shifted towards our DFT code", "charge": 0, "energy_eV": 0.65}, "agreement": {"on_the_sign": "they agree", "spread_eV": 0.15, "spread_as_percent_of_the_mean_size": 21}}, "explaining_quantities": {"about": "These are for the first supercell, and the charges that came out stable, except those whose energy is only an estimate. Each functional relaxes from the last one's structure, and stops once it's predicted to gain under 8 meV more (16 in r²SCAN, after its first step), so distances may be a few hundredths of an Å off its own minimum, or still the last one's. One k-point can split bonds that should be equal, by as much as 6% for a soft centre in a narrow gap, and so a splitting of that size doesn't show a real distortion. A guest's move off its site may be false too. Orbitals are Kohn–Sham ones at the supercell's one k-point, which misses the band edges, and count from that functional's own valence-band top with no correction for the cell's charge, so they aren't transition levels. The nearest atoms needn't all be bonded.", "host_band_edges_on_r²SCAN+rVV10's_structure_with_the_mean_potentials_aligned": {"r²SCAN+rVV10": {"valence_band_top_eV": 0.0, "conduction_band_bottom_eV": 0.53}, "HSE06": {"valence_band_top_eV": -0.16, "conduction_band_bottom_eV": 0.54}}, "host_static_permittivity_in_r²SCAN_principal_values": [25.4, 127.7, 127.7], "r²SCAN+rVV10": {"moments_and_shares": "within VASP's atomic spheres", "by_charge": {"+2": {"nearest_atoms_Å": {"Te": [2.76, 2.76, 2.76, 2.76, 2.8, 2.8], "Sb": [3.36, 3.37]}, "largest_move_of_a_host_atom_Å": 0.18, "the_cell's_moment_μB": 2, "moment_on_the_guest_μB": 1.13, "highest_filled_orbital": {"eV": -0.36, "percent_on_the_guest": 5}, "lowest_empty_orbital": {"eV": 0.1, "percent_on_the_guest": 56}}, "0": {"nearest_atoms_Å": {"Sb": [2.46], "Te": [2.58, 2.6, 2.64], "Bi": [2.91, 2.95]}, "largest_move_of_a_host_atom_Å": 0.26, "the_cell's_moment_μB": 0, "highest_filled_orbital": {"eV": -0.17, "percent_on_the_guest": 35}, "lowest_empty_orbital": {"eV": 0.96, "percent_on_the_guest": 6}}}}, "HSE06": {"moments_and_shares": "Hirshfeld's and Voronoi's, in our DFT code", "by_charge": {"+2": {"nearest_atoms_Å": {"Te": [2.79, 2.79, 2.79, 2.79, 2.81, 2.81], "Sb": [3.38, 3.38]}, "largest_move_of_a_host_atom_Å": 0.18, "the_cell's_moment_μB": 2, "moment_on_the_guest_μB": 1.4, "highest_filled_orbital": {"eV": -0.33, "percent_on_the_guest": 0}, "lowest_empty_orbital": {"eV": 0.73, "percent_on_the_guest": 43}}, "+1": {"nearest_atoms_Å": {"Te": [2.8, 2.81, 2.81, 2.81, 2.82, 2.82], "Sb": [3.28, 3.31]}, "largest_move_of_a_host_atom_Å": 0.11, "the_cell's_moment_μB": 1, "moment_on_the_guest_μB": 0.92, "highest_filled_orbital": {"eV": -0.27, "percent_on_the_guest": 19}, "lowest_empty_orbital": {"eV": 1.18, "percent_on_the_guest": 4}}}}, "DD-RSH-CAM": {"moments_and_shares": "Hirshfeld's and Voronoi's, in our DFT code", "by_charge": {"+2": {"is_settled": false, "nearest_atoms_Å": {"Te": [2.85, 2.85, 2.85, 2.85, 2.87, 2.87], "Sb": [3.39, 3.39]}, "largest_move_of_a_host_atom_Å": 0.21, "the_cell's_moment_μB": 2, "moment_on_the_guest_μB": 1.79, "highest_filled_orbital": {"eV": -0.42, "percent_on_the_guest": 1}, "lowest_empty_orbital": {"eV": 0.89, "percent_on_the_guest": 7}}}}}, "structure": {"host": {"relaxed_in": "r²SCAN+rVV10", "relaxed_by": "our DFT code", "cell": {"a": 8.738, "c": 31.27}, "sites": [["Bi", "18h", 0.1658, 0.8342, 0.7317], ["Sb", "6c", 0, 0, 0.3973], ["Te", "3a", 0, 0, 0], ["Te", "6c", 0, 0, 0.2124], ["Te", "9e", 0.5, 0, 0], ["Te", "18h", 0.162, 0.838, 0.5479]], "starting_structure": "an ordered model of a disordered alloy, made by putting other elements into a structure from the Materials Project or the Crystallography Open Database and relaxing it with the learned potential PET-OMat"}, "defect_in_r²SCAN+rVV10": {"supercell_vectors_Å": [[-4.369, -2.523, -10.423], [8.738, 5.045, -10.423], [0.0, -15.135, 0.0]], "the_16_nearest_atoms_from_the_guest_by_charge_Å": {"+2": [["Te", -2.02, 1.18, -1.47], ["Te", 2.02, -1.18, 1.47], ["Te", 0.01, -2.34, -1.46], ["Te", -0.01, 2.34, 1.47], ["Te", -2.05, -1.18, 1.5], ["Te", 2.05, 1.18, -1.5], ["Sb", 0.0, 0.0, -3.36], ["Sb", 0.0, 0.0, 3.37], ["Te", 0.01, -5.06, 1.41], ["Te", -4.38, 2.53, 1.41], ["Te", -4.4, -2.54, -1.36], ["Te", 0.0, 5.06, -1.41], ["Te", 4.4, 2.54, 1.36], ["Te", 4.38, -2.53, -1.41], ["Bi", -2.15, 3.81, -3.19], ["Bi", -4.41, -0.07, -3.15]], "0": [["Sb", -1.98, -1.18, 0.86], ["Te", 0.39, 0.19, 2.54], ["Te", -1.73, 1.48, -1.25], ["Te", 0.44, -2.29, -1.24], ["Bi", 0.39, 2.75, 0.87], ["Bi", 2.6, -1.09, 0.86], ["Te", 2.57, 1.45, -1.2], ["Bi", 0.43, 0.22, -3.35], ["Te", -3.96, 0.22, 2.6], ["Te", -1.76, -3.59, 2.61], ["Te", -3.98, -2.33, -1.26], ["Bi", -3.95, 2.74, 0.84], ["Bi", 0.42, -4.83, 0.84], ["Bi", -3.92, 0.21, -3.28], ["Te", -1.79, 4.01, 2.63], ["Bi", -1.75, -3.55, -3.28]]}}}, "notes": {"on all the methods": ["Charges from +4 to 0 were calculated, in a supercell of 60 atoms whose images lie 11.6 Å apart. There, at one mean-value k-point, away from Γ, VASP relaxed 140 defect structures with PBEsol, and then, with r²SCAN+rVV10, the best at each charge that the defect held. A relaxation stops, often at its first step in the second functional, once it is predicted to gain under 4 meV more in the first or 8 meV in the second (16 after its first step), and that gain is counted. One that runs out of steps may have up to 50 meV left. The size correction (after Kumagai and Oba) uses a static permittivity of 25 to 128 by axis. Of the structures in PBEsol, 84 began from random places, at charges of +4, +2, +1 and 0, and eight of these came to no usable end. An earlier best structure at each such charge was also relaxed further in PBEsol, towards a tolerance of 0.2 meV. Where PBEsol left other forms near the best there, the lowest few were relaxed in r²SCAN+rVV10 too. Last, five in PBEsol began from the best structure of a nearby charge, which led to a lower state at a charge of +2. That stage, with its finds carried to nearby charges, lowered the first supercell's own state by 0.14 eV at +2 and 0.11 eV at 0. Since the first supercell's size can decide between close structures, two more of them, at a charge of 0, were relaxed in r²SCAN+rVV10 in a larger one too. No clearly lower state came of that.", "Only its likeliest places and some random ones were calculated, so a lower one may have been missed.", "A guest that takes a host atom's site, and leaves that atom between the others, can count as this defect too, but the search often misses such forms. The values aren't compared with those of the two as separate defects, which may cost less.", "Only the nearest neighbours are listed, so longer bonds may be left out.", "Every value leaves out spin–orbit coupling, which in r²SCAN+rVV10 narrows the host's gap by 0.46 eV (84%).", "The host was relaxed with its symmetry kept. On a coarser k-mesh that both codes took, VASP's gap with the supercell's PAW files differs from our DFT code's in HSE06 by −0.063 eV (−9.0%), and in DD-RSH-CAM by −0.051 eV (−9.0%). The conduction-band bottom is set by our DFT code's gap, so depths below it from VASP's cells would change by as much against VASP's own.", "DD-RSH-CAM's share of exact exchange comes from the electronic permittivity in r²SCAN, and wasn't made self-consistent. Fitted to the screening in the random-phase approximation on r²SCAN's bands, its inverse range is 1.16 Å⁻¹.", "Spin–orbit coupling closes the host's gap in r²SCAN, or nearly does, and may invert its bands, so that gap's change may understate how far the edges move.", "The search can still miss a lower structure. In 91 settled defects of a random sample, twelve further random starting structures at each charge that they held lowered the least energy at some Fermi level by over 0.1 eV in 11, in r²SCAN's first supercell. The median of those falls was 0.4 eV (17% of the gap), and the largest 1.9 eV. Counting unstable charges too, 27 of 424 states fell by over 0.1 eV. This record's search had one more round than was tested there, and how often that still misses a structure wasn't measured.", "At a charge of +2 and 0, the search's last stage replaced its earlier state, for a gain of under 0.5 eV. That earlier state could still be the lower in a larger supercell or a hybrid.", "To scale any error here, 0.1 eV is 14% of this crystal's gap in HSE06. The tests and other runs of ours that the methods' notes cite mostly used earlier builds of the programs."], "on r²SCAN+rVV10": ["Aligned by the mean electrostatic potential, HSE06's valence-band top lies 0.16 eV below r²SCAN+rVV10's, and its conduction-band bottom level with r²SCAN+rVV10's, whose gap is 0.53 eV with the supercell's settings. Unless it is said below, a deep level stays put while those edges move, so its depth changes by that edge's shift.", "With r²SCAN+rVV10, VASP also relaxed the states that are stable or nearly so in a larger supercell, of 120 atoms whose images lie 16.9 Å apart, and corrected them likewise. That changed their energies by +0.03 eV at +2, +0.08 eV at +1 and +0.08 eV at 0. In that cell they and the perfect crystal were last relaxed with four k-points in place of one, which by itself changed their energies by up to 0.06 eV. The results include those changes, while the structures and the relaxation that follows a capture are the first cell's. Any other charge takes the change of the nearest one that was repeated. Counting from the valence-band top, the first cell alone gave (+2/0) at 0.19 eV.", "The level (+2/0) takes more than one electron at once, but there the charge +1 lies 0.03 eV higher, so near that a negative U isn't shown.", "At a charge of +2, with two unpaired electrons and 65% of the atoms' spin on one Ni, it has 6 Te at 2.76 to 2.80 Å and 2 Sb at 3.36 Å. At a charge of 0, it has 1 Sb at 2.46 Å, 3 Te at 2.58 to 2.64 Å and 2 Bi at 2.91 to 2.95 Å.", "These energies put the crystal 1 meV per atom above its competing phases of other formulas, which is within the functional's error, so it is taken as level with them, which narrows the chemical potentials' range or fixes them. From its element at 0 K, whatever else that would form, it costs 0.50 eV less.", "At a charge of +2 the defect can capture an electron from the conduction-band bottom, which frees 0.46 eV. The atoms then move, by 2.9 amu^½ Å in mass-weighted distance, and give 0.07 eV to phonons, so the emission peaks at 0.39 eV. Of that relaxation, 0.02 eV is the correction for the cell's size, mostly for the ions' polarisation beyond it. The motion and its forces are only those within the cell. They relax too little within the cell for the phonons' energy to be told from noise, but by a classical estimate the band is 0.14 eV wide at half its height at 300 K. As it came, that energy is 10 meV, for a Huang–Rhys factor of 6.3, which is only for information. The two states' parabolas cross 0.59 eV up, which is the classical barrier to capture without light. Any error in HSE06's gap passes into these energies. This capture is at the level (+2/+1), 0.24 eV above the valence-band top and 0.46 eV below the conduction-band bottom. That isn't among the levels above, since the state at a charge of +1 misses being stable by 0.03 eV where it comes nearest. In that state, with one unpaired electron and 78% of the atoms' spin on one Ni, it has 6 Te at 2.77 Å and 2 Sb at 3.27 to 3.31 Å. This isn't the light of a transition within Ni's own d or f shells, which wasn't calculated. With so little relaxation the barrier can't be told from noise either. In our tests of an earlier version of this method in GaN, emission peaks were 0.15 to 0.9 eV too low, or 4 to 26% of its gap.", "Where Ni has a partly filled d or f shell, its levels are less sure, since r²SCAN misplaces such a shell. No run was made at a negative charge, since the search stops where PBEsol shows no level of the defect's own for more electrons, so such a state isn't ruled out. That near the valence-band top, and at so high a charge, (+2/0) may not lie in the gap at all, given the error of the correction for the cell's size.", "With the Fermi level at the valence-band top, the formation energy is 2.08 eV at a charge of +4. By these runs that charge is never stable, and in a larger cell the defect may not keep it.", "The chemical potentials rest on energies at 0 K in r²SCAN+rVV10, by our DFT code, of the elements, the host and any competing phases, each relaxed within its symmetry and searched for lower magnetic states in small cells. Those phases were picked from lists of known and predicted crystals by earlier calculations and learned potentials' estimates, so one may have been missed. Unmeasured cells that seem to be only the host with a little of the guest weren't counted."], "on HSE06": ["Our DFT code then relaxed the perfect cell and four of the defect's structures in HSE06, on the same lattice but without dispersion forces. The perfect cell's atoms moved by up to 0.04 Å, which gained 0.05 eV, and the defect's structures were given the same moves beforehand. The valence-band top and the gap of 0.72 eV are HSE06's by our DFT code for the crystal's own cell, whose atoms were relaxed likewise, but on a k-mesh and with its symmetry kept. That widened the gap by 0.02 eV.", "At each structure's end our DFT code searched for a lower electronic state, with the net spin free. The atoms were held in that search, so it can miss a state that is lower only once they have moved. At a charge of +4 it found a state 0.65 eV lower, with a net moment of 0.0 μB, which isn't counted, since a carrier is in a band or a wide orbital there, which gains too much by exchange with itself in so small a cell.", "With r²SCAN+rVV10, VASP also relaxed the states that are stable or nearly so in a larger supercell, of 120 atoms whose images lie 16.9 Å apart, and corrected them likewise. That changed their energies by +0.03 eV at +2, +0.08 eV at +1 and +0.08 eV at 0. In that cell they and the perfect crystal were last relaxed with four k-points in place of one, which by itself changed their energies by up to 0.06 eV. HSE06 wasn't run in that cell, and its energies at those charges are given the same changes. Any other charge takes the change of the nearest one that was repeated.", "As the Fermi level rises through the gap, the defect's charge goes from +2 to +1, then 0. (+2/+1) lies 0.17 eV above the valence-band top and 0.55 eV below the conduction-band bottom. (+1/0) isn't settled: at a charge of 0, a further electron may well be held like the one before it, but this method can't show by how much. It isn't known whether the defect can turn negative.", "Counting from the valence-band top, the study from r²SCAN+rVV10's energies, in HSE06's gap of 0.70 eV on r²SCAN's structure, has (+2/0) at 0.21 eV.", "At a charge of +2, with two unpaired electrons and 70% of the atoms' spin on one Ni, it has 6 Te at 2.80 Å and 2 Sb at 3.38 Å. At a charge of +1, with one unpaired electron and 90% of the atoms' spin on one Ni, it has 6 Te at 2.81 Å and 2 Sb at 3.28 to 3.31 Å.", "At a charge of 0 it can rearrange, but the best such structure that was found misses being stable by 0.04 eV where it comes nearest: it has 1 Sb at 2.46 Å, 3 Te at 2.55 to 2.63 Å and 2 Bi at 2.90 to 2.94 Å.", "The defect's own relaxation in HSE06 gained 0.02 eV at +4, 0.02 eV at +2, 0.04 eV at +1 and 0.01 eV at 0.", "At a charge of +2 the defect can capture an electron from the conduction-band bottom, which frees 0.55 eV. The atoms then move, by 3.1 amu^½ Å in mass-weighted distance, and give 0.10 eV to phonons, so the emission peaks at 0.45 eV. Of that relaxation, 0.03 eV is the correction for the cell's size, mostly for the ions' polarisation beyond it. The motion and its forces are only those within the cell. They relax too little within the cell for the phonons' energy to be told from noise, but by a classical estimate the band is 0.17 eV wide at half its height at 300 K. As it came, that energy is 12 meV, for a Huang–Rhys factor of 8.4, which is only for information. The two states' parabolas cross 0.51 eV up, which is the classical barrier to capture without light. Any error in HSE06's gap passes into these energies. This isn't the light of a transition within Ni's own d or f shells, which wasn't calculated. With so little relaxation the barrier can't be told from noise either. This hybrid's light, as it's calculated here, wasn't checked against measurement.", "Where Ni has a partly filled d or f shell, its levels are less sure, since its starting structures and spins come from semilocal functionals, and a hybrid too can misplace such a shell. That near the valence-band top, and at so high a charge, (+2/+1) may not lie in the gap at all, given the error of the correction for the cell's size.", "These further numbers aren't settled. By HSE06's own states, at +4, +2, +1 and 0, (+1/0) lies 0.04 eV inside the conduction band."], "on DD-RSH-CAM": ["Our DFT code then relaxed the perfect cell and five of the defect's structures in DD-RSH-CAM, on the same lattice but without dispersion forces. The perfect cell's atoms moved by up to 0.02 Å, which gained 0.01 eV, and the defect's structures were given the same moves beforehand. The valence-band top and the gap of 0.56 eV are DD-RSH-CAM's by our DFT code for the crystal's own cell, whose atoms were relaxed likewise, but on a k-mesh and with its symmetry kept. That hardly changed the gap. DD-RSH-CAM's share of exact exchange falls from 100% at short range to 4% at long range, which is the inverse of the crystal's electronic permittivity, and is half way between at 0.4 Å.", "At each structure's end our DFT code searched for a lower electronic state, with the net spin free. The atoms were held in that search, so it can miss a state that is lower only once they have moved. At a charge of +4 the state that counts is that search's, with two unpaired electrons, and lies 1.98 eV below the state with no net spin from which the search began, which is part of its gain on relaxing. At a charge of 0 the state that counts is that search's, with opposed moments and no net spin, and lies 1.14 eV below the state with no net spin from which the search began, which is part of its gain on relaxing.", "At a charge of 0 the defect was also relaxed from the structure and spin that it has in HSE06, which gave no clearly lower state that it holds tightly.", "With r²SCAN+rVV10, VASP also relaxed the states that are stable or nearly so in a larger supercell, of 120 atoms whose images lie 16.9 Å apart, and corrected them likewise. That changed their energies by +0.03 eV at +2, +0.08 eV at +1 and +0.08 eV at 0. In that cell they and the perfect crystal were last relaxed with four k-points in place of one, which by itself changed their energies by up to 0.06 eV. DD-RSH-CAM wasn't run in that cell, and its energies at those charges are given the same changes. Any other charge takes the change of the nearest one that was repeated.", "As the Fermi level rises through the gap, the defect's charge seems to go from +2 to +1, then 0. (+2/+1) isn't settled: at a charge of +1, a further electron may well be held like the one before it, but this method can't show by how much. (+1/0) isn't settled: at a charge of +1, a further electron may well be held like the one before it, but this method can't show by how much. It isn't known whether the defect can turn negative.", "Counting from the valence-band top, the study from r²SCAN+rVV10's energies, in HSE06's gap of 0.7 eV, has (+2/0) at 0.21 eV. That puts (+2/0) 0.49 eV below HSE06's conduction-band bottom.", "At a charge of +2, with two unpaired electrons and 89% of the atoms' spin on one Ni, it has 6 Te at 2.86 Å and 2 Sb at 3.39 Å.", "The defect's own relaxation in DD-RSH-CAM gained 2.23 eV at +4, 0.16 eV at +2, 0.14 eV at +1 and 1.16 eV at 0.", "Where Ni has a partly filled d or f shell, its levels are less sure, since its starting structures and spins come from semilocal functionals, and a hybrid too can misplace such a shell.", "These further numbers aren't settled. By DD-RSH-CAM's own states, at +4, +2, +1 and 0, (+2/+1) lies 0.34 eV inside the conduction band, and (+1/0) lies 0.55 eV inside the conduction band. The energy of so spread an electron depends on the cell. At its one k-point, the perfect crystal's lowest empty level lies 0.51 eV above the conduction-band bottom, and the electron gains up to 0.06 eV by exchange with itself."]}, "run_times": ["HSE06 single point, with a search for lower states, in our DFT code, 2 runs (60 to 61 atoms): 654 to 976 s each on 8 vCPUs (AMD EPYC, Intel Xeon).", "HSE06 relaxation, with a search for lower states, in our DFT code, 5 runs (60 to 61 atoms): 853 to 1,934 s each on 8 vCPUs (AMD EPYC, Intel Xeon).", "HSE06 band edges of the host in our DFT code, 2 runs (20 atoms): 47 to 67 s each on 16 vCPUs (AMD EPYC, Intel Xeon).", "HSE06 relaxation of the host's own cell in our DFT code (20 atoms): 63 s on 8 vCPUs (AMD EPYC).", "DD-RSH-CAM single point, with a search for lower states, in our DFT code (60 atoms): 942 s on 8 vCPUs (Intel Xeon).", "DD-RSH-CAM relaxation, with a search for lower states, in our DFT code, 6 runs (60 to 61 atoms): 1,350 to 30,248 s each on 8 vCPUs (AMD EPYC, Intel Xeon).", "DD-RSH-CAM band edges of the host in our DFT code, 2 runs (20 atoms): 55 to 75 s each on 16 vCPUs (AMD EPYC, Intel Xeon).", "DD-RSH-CAM relaxation of the host's own cell in our DFT code (20 atoms): 223 s on 8 vCPUs (Intel Xeon).", "HSE06 single point of a reference in our DFT code (1 atoms): 94 s on 8 vCPUs (AMD EPYC).", "r²SCAN+rVV10 single point, with a search for lower states, in our DFT code, 3 runs (60 to 61 atoms): 129 to 134 s each on 8 vCPUs (AMD EPYC, Intel Xeon).", "r²SCAN+rVV10 single point of a reference in our DFT code (1 atoms): 5 s on 8 vCPUs (AMD EPYC)."]}